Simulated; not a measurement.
{"formula": "Ba4Ti11O26", "space_group": "P1", "property": "Bader charges", "method": {"name": "r²SCAN, with Bader's analysis of the density", "program": "our DFT code", "known_error": "In our tests on over 100 crystals, our DFT code's and VASP's mean charges of an element differed by 0.01 e in the median, and by about 0.3 e at most, in perchlorates, where our DFT code's match a calculation with all the electrons."}, "notes": ["Sites are numbered by element in the order of the structure's list, and are given only where an element's atoms differ by 0.05 e or more.", "A Bader charge is not an oxidation state: in a salt it's usually smaller, and in an alloy it also counts how the atoms share the space.", "Our own script averages the atoms' charges, and gives any maximum of the density on a bond between two like atoms of a non-metal or metalloid to those atoms.", "The remaining notes are on the crystal's structure and ground state.", "In a wide-gap oxide of Ti, V, Nb, Ta, Mo or W, the gap in r²SCAN is typically 0 to 15% below the measured edge of absorption, by our tests."], "caution": "The crystal's structure or ground state is in some doubt; see the notes after the results.", "values": {"mean_charges_e": {"Ba": 1.65, "Ti": 2.31, "O": -1.23}, "charges_of_unlike_sites_e": {"Ti1": 2.35, "Ti2": 2.24, "Ti3": 2.33, "Ti4": 2.31, "Ti5": 2.27, "Ti6": 2.35, "Ti7": 2.32, "Ti8": 2.33, "Ti9": 2.3, "Ti10": 2.31, "Ti11": 2.3, "O1": -1.26, "O2": -1.2, "O3": -1.3, "O4": -1.22, "O5": -1.07, "O6": -1.31, "O7": -1.23, "O8": -1.16, "O9": -1.13, "O10": -1.28, "O11": -1.19, "O12": -1.22, "O13": -1.26, "O14": -1.28, "O15": -1.23, "O16": -1.2, "O17": -1.22, "O18": -1.22, "O19": -1.31, "O20": -1.25, "O21": -1.23, "O22": -1.25, "O23": -1.24, "O24": -1.31, "O25": -1.18, "O26": -1.24}, "mean_basin_volumes_Å3": {"Ba": 23.7, "Ti": 7.0, "O": 13.9}}, "structure": {"cell": {"a": 7.789, "b": 7.837, "c": 9.935, "alpha": 76.2, "beta": 66.98, "gamma": 75.75}, "sites": [["Ba", "1a", 0, 0, 0], ["Ba", "1a", 0.209, 0.2, 0.4702], ["Ba", "1a", 0.4931, 0.9852, 0.9962], ["Ba", "1a", 0.7141, 0.2058, 0.4574], ["Ti", "1a", 0.1048, 0.3516, 0.1377], ["Ti", "1a", 0.1154, 0.8699, 0.3196], ["Ti", "1a", 0.236, 0.4556, 0.8053], ["Ti", "1a", 0.3656, 0.5852, 0.4659], ["Ti", "1a", 0.4566, 0.7777, 0.6848], ["Ti", "1a", 0.5772, 0.3563, 0.1315], ["Ti", "1a", 0.6135, 0.8746, 0.3278], ["Ti", "1a", 0.7197, 0.4558, 0.8031], ["Ti", "1a", 0.8381, 0.6148, 0.0128], ["Ti", "1a", 0.8631, 0.5858, 0.4669], ["Ti", "1a", 0.9629, 0.7726, 0.6771], ["O", "1a", 0.0705, 0.118, 0.2489], ["O", "1a", 0.0956, 0.5737, 0.9952], ["O", "1a", 0.0962, 0.6366, 0.4788], ["O", "1a", 0.2167, 0.2549, 0.9437], ["O", "1a", 0.2154, 0.8061, 0.1505], ["O", "1a", 0.2335, 0.7109, 0.6659], ["O", "1a", 0.3345, 0.379, 0.6189], ["O", "1a", 0.3398, 0.3243, 0.1497], ["O", "1a", 0.3536, 0.9089, 0.8194], ["O", "1a", 0.3615, 0.8374, 0.3512], ["O", "1a", 0.4626, 0.4457, 0.3235], ["O", "1a", 0.4698, 0.5142, 0.791], ["O", "1a", 0.4959, 0.9585, 0.5196], ["O", "1a", 0.6033, 0.6197, 0.4702], ["O", "1a", 0.6213, 0.1037, 0.2331], ["O", "1a", 0.6118, 0.5734, 0.9952], ["O", "1a", 0.7019, 0.2539, 0.9406], ["O", "1a", 0.7284, 0.7682, 0.1495], ["O", "1a", 0.7326, 0.7105, 0.6682], ["O", "1a", 0.8315, 0.3802, 0.1324], ["O", "1a", 0.8446, 0.3773, 0.6195], ["O", "1a", 0.8567, 0.8306, 0.3556], ["O", "1a", 0.8571, 0.8419, 0.8579], ["O", "1a", 0.9627, 0.5092, 0.8092], ["O", "1a", 0.9794, 0.4521, 0.3226], ["O", "1a", 0.9763, 0.9721, 0.5468]], "relaxed_in": "r²SCAN", "starting_structure": "a calculated one from the Materials Project"}, "ground_state": {"method": "r²SCAN", "program": "our DFT code", "energy_above_hull_meV_per_atom": 23, "magnetic_order": "none"}, "notes_on_the_results": {"notes": ["The remaining notes are on the crystal's structure and ground state.", "Learned potentials relaxed some other structures of this formula and put them higher, and DFT didn't calculate them, so one may still be lower."]}, "run_times": {"this_property": ["Our DFT code, r²SCAN single point with Bader charges (41 atoms, 80 k-points): 58 s on 16 vCPUs (AMD EPYC)."]}}